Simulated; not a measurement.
{"formula": "NaPb2PuBr8", "space_group": "P-1", "property": "magnetic ground state among collinear orders", "method": {"name": "r²SCAN+rVV10", "program": "dft", "known_error": "On compounds of Ce, Yb and the actinides in our tests, it told rightly whether a magnet has a net moment or is an antiferromagnet in 29 of 41, and gave moments to 30 of 43 that have no magnetic order."}, "notes": ["The moments are spins alone, and a site's is that within a sphere whose radius is about 0.4 of its atom's shortest bond.", "The values with spin–orbit coupling rest on a further run, with no atom moved and the spins started along c. All the others leave it out. A small change in an actinide's spin doesn't show that the coupling matters little.", "A partly filled 5f shell has several states in r²SCAN, and a calculation can end in one that is up to 0.1 eV per atom above the lowest, with another gap and another ranking of the magnetic orders.", "The moments on plutonium are the spins alone, without the orbital moment, which opposes the spin and is usually as large or larger. The real moments on plutonium, and their order, may be quite different, or they may vanish. With five 5f electrons plutonium's real moment is about 1 μB at most, and with six it is zero, so a larger spin here doesn't mean a larger real moment.", "r²SCAN puts the filled 5f levels of plutonium too high and the empty ones too low, so the real gap may be much wider than r²SCAN's, as it was by 1.5 to 2 eV in our tests of three dioxides.", "With spin–orbit coupling a gap in r²SCAN+rVV10 is usually too narrow, so it needn't be nearer the real one than the gap without."], "caution": "Some of these results are doubtful; see the notes after them.", "structure": {"cell": {"a": 6.66, "b": 7.053, "c": 8.81, "alpha": 90.18, "beta": 89.73, "gamma": 89.61}, "sites": [["Na", "1a", 0, 0, 0], ["Pb", "2i", 0.4988, 0.4996, 0.2404], ["Pu", "1b", 0, 0, 0.5], ["Br", "2i", 0.2445, 0.8584, 0.2548], ["Br", "2i", 0.2445, 0.8554, 0.7443], ["Br", "2i", 0.2329, 0.3411, 0.5014], ["Br", "2i", 0.2462, 0.3451, -0.0004]], "relaxed_in": "r²SCAN+rVV10", "starting_structure": "a calculated one from the Alexandria database"}, "values": {"magnetic_order": "ferromagnetic", "kind_of_order_is_decided_in_this_method": false, "net_moment_μB_per_formula_unit": 5.0, "magnetisation_T": 0.14, "site_moments_μB": {"Pu": 4.81}, "with_spin_orbit": {"sizes_of_spin_moments_μB": {"Pu": 4.63}, "net_spin_moment_μB_per_formula_unit": 4.85}, "without_it_on_the_same_k_points": {"sizes_of_spin_moments_μB": {"Pu": 4.81}, "net_spin_moment_μB_per_formula_unit": 5.0}, "list_of_orders": [{"order": "spins opposed in all of the Pu–Pu pairs at 6.66 Å, none at 7.05 Å and all at 8.81 Å", "energy_meV_per_magnetic_atom": -0.4}, {"order": "spins opposed in none of the Pu–Pu pairs at 6.66 Å, all at 7.05 Å and all at 8.81 Å", "energy_meV_per_magnetic_atom": -0.3}, {"order": "spins opposed in none of the Pu–Pu pairs at 6.66 Å, all at 7.05 Å and none at 8.81 Å", "energy_meV_per_magnetic_atom": -0.3}, {"order": "spins opposed in all of the Pu–Pu pairs at 6.66 Å, none at 7.05 Å and none at 8.81 Å", "energy_meV_per_magnetic_atom": -0.3}, {"order": "parallel spins", "energy_meV_per_magnetic_atom": 0}]}, "ground_state": {"method": "r²SCAN+rVV10", "program": "dft", "energy_above_hull_meV_per_atom": 46}, "notes_on_the_results": {"notes": ["By their coarse meshes of k-points, the list's energies can be several meV off.", "The lowest orders that were compared lie within 1 meV per magnetic atom of each other, so in this method the crystal would order only below about 10 K, if at all, unless other pairs of spins couple more strongly.", "The crystal's structure is within 0.1 Å of space group P2/m.", "The magnetic order is undecided, since the lowest states are too close to rank with confidence. One of them has opposed spins and no net moment, and the values are for another.", "This is the lowest state found from eight collinear starts. The list's distances and energies, per Pu, are from rougher runs with fewer k-points, on the structure relaxed from parallel spins. With the two compared states relaxed and with the full k-points, the best other state lies within 0.1 meV per Pu of it. In the rougher runs, an opposed order at −0.3 meV per Pu has a gap in r²SCAN+rVV10 that is 0.07 eV wider than parallel spins'. The list leaves out further states, from −0.1 up."]}}